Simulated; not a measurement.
{"material": "Y₃Ge₅ on AlGaAs₂(001)", "family": "semiconductors under one contact", "design": {"semiconductor": "AlGaAs2", "face": "(001)", "contact": "Y3Ge5"}, "name": "Y₃Ge₅ on AlGaAs₂(001)", "semiconductor": "AlGaAs2", "semiconductor_face": "(001)", "contact": "Y3Ge5", "contact_structure": "AlB₂ type with ordered vacancies", "contact_space_group": "P-62m", "spin": "none, so any magnetic order is left out", "terminating_element": null, "segregated_element": null, "method": "Periodic cells of alternating semiconductor and contact, each with two interfaces and its own orientation of the contact, which takes the strain. The learned potential PET-MAD chose each cell's endings and arrangement. Our DFT code then relaxed all but the semiconductor's middle in r²SCAN (PAW, 480 eV). A barrier joins r²SCAN's Fermi level to the bulk's HSE06 band edges through the electrostatic potential in that middle, with spin–orbit coupling in the valence edge. It and the interface energy are means of the cell's two interfaces. The interface energy is against the bulk semiconductor and the strained contact, whose strain energy is the learned potential's, at the chemical potentials given, which are in the middle of any range that is left free, and against the pure element for any added atoms. That with no reservoir has each cell at the potentials that favour it least, of those that the two crystals allow with the difference between the two mixed elements held as given. A relaxation has settled once its forces are under 0.12 eV/Å and the next step promises under 0.03 eV, or once they are under 0.35 eV/Å and two steps have gained under 0.03 eV.", "check_against_measurements": {"summary": "The calculated electron barriers were compared with 84 published values, for cleanly laid metals and a few silicides on 16 semiconductors, and their difference between two semiconductors under one contact was 0.42 eV off (root mean square), or 0.38 eV without two partly finished cases. Diamond, SiC, GaN and ZnO were then set aside, as their barriers had been 0.6 to 1.2 eV off in separate checks of changing the contact, and on the other eleven it was 0.30 eV off, against 0.58 eV for predicting none, with barriers that were 0.16 eV too low on average, and nearly 0.4 eV on ZnS, ZnTe and CdTe. The difference between two contacts on one III–V crystal was worse than predicting none, and so was that between two nitrides or other such compounds on Si or Ge. On Ge, counting a later comparison, six of the seven contacts that were calculated under 0.35 eV measure 0.49 to 0.60. The ordered alloys, InAs, GaSb, AlSb, AlP, BP, BAs, BeTe, CdSe, the polar faces of CdS, compound contacts on any of these but Si and Ge, hole barriers, interface energies and the effect of changing the face are unchecked.", "properties": {"electron barrier": {"bar": "missed, with an error in a change of 0.42 eV, against a bar of 0.40 and 1.50 for predicting no change, once two partly finished cases are counted", "least_change_taken_as_resolved": "0.45 eV"}}, "failed": {"a barrier's change between two contacts on one III–V crystal": "an error in a change of 0.22 eV, against a bar of 0.40 and 0.17 for predicting no change", "a barrier's change between two nitrides or other such compounds on Si or Ge": "an error in a change of 0.36 eV, against a bar of 0.40 and 0.26 for predicting no change"}}, "notes": ["arsenic's chemical potential is against its layers as r²SCAN relaxed them, which lie much further apart than in grey arsenic", "every interface is clean and at 0 K; the search lets the outer 3 to 4 Å of each crystal mix, which for a reactive metal can take up most or all of the contact, as that may be only 11 Å thick", "the search is short and can miss the lowest arrangement, and the barriers have no image lowering or band bending", "the k-mesh is shifted to leave out the zone's centre, so states at a band's very edge aren't sampled; a negative barrier means that the Fermi level lies in the band, and its size is rough", "VASP supplied the band edges' small steps from the k-mesh to the true extrema, and the spin–orbit shift", "the two mixed elements' chemical potentials differ as the energies of formation of AlAs and GaAs do, or as nearly as the contact allows", "AlGaAs₂ is an ordered crystal, which stands for the alloy with equal parts", "a parent compound's calculated gap is 0.2 to 0.4 eV too narrow, so this crystal's is probably narrower than the real alloy's"], "caution": "Some of these results are doubtful; see the notes after them.", "electron_barrier_eV": 0.54, "hole_barrier_eV": 1.2, "hse06_band_gap_eV": 1.74, "interface_energy_J_per_m2": -0.15, "interface_energy_with_no_reservoir_J_per_m2": 0.72, "values_are": "means over the cells", "cells_without_a_result": 0, "barrier_standard_error_eV": 0.11, "barrier_standard_error_is": "from the difference between a cell's two interfaces", "chemical_potentials_against_the_elements_eV": {"Al": -0.79, "Ga": -0.45, "As": -0.45, "Y": -1.02, "Ge": -0.61}, "cells": [{"contact_face": "(11-20)", "contact_strains_percent": [0.8, -3.8], "area_angstrom2": 96.7, "formula": "Al24As54Ga24Ge39Y30", "electron_barrier_eV": 0.41, "hole_barrier_eV": 1.33, "interface_energy_J_per_m2": -0.17, "rough_electron_barriers_at_the_semiconductors_upper_and_lower_faces_from_the_field_in_its_middle_eV": [0.25, 0.57], "k_mesh": [4, 2, 1], "largest_force_eV_per_angstrom": 0.095, "relaxation_settled": true, "thickest_mixed_layer_angstrom": 0.0, "contact_atoms": 69, "contact_atoms_over_3.6_angstrom_from_the_semiconductors": 49, "structure_from_the_learned_potential": {"lattice_angstrom": [[8.029, 0.0, 0.0], [0.0, 12.044, 0.0], [4.008, -3.926, 39.756]], "species": ["Ge", "Ge", "Ge", "Ge", "Ge", "Ge", "Ge", "Ge", "Ge", "Ge", "Y", "Y", "Y", "Y", "Y", "Y", "As", "As", "As", "As", "As", "As", "Al", "Al", "Al", "Al", "Al", "Al", "As", "As", "As", "As", "As", "As", "Ga", "Ga", "Ga", "Ga", "Ga", "Ga", "As", "As", "As", "As", "As", "As", "Al", "Al", "Al", "Al", "Al", "Al", "As", "As", "As", "As", "As", "As", "Ga", "Ga", "Ga", "Ga", "Ga", "Ga", "As", "As", "As", "As", "As", "As", "Al", "Al", "Al", "Al", "Al", "Al", "As", "As", "As", "As", "As", "As", "Ga", "Ga", "Ga", "Ga", "Ga", "Ga", "As", "As", "As", "As", "As", "As", "Al", "Al", "Al", "Al", "Al", "Al", "As", "As", "As", "As", "As", "As", "Ga", "Ga", "Ga", "Ga", "Ga", "Ga", "As", "As", "As", "As", "As", "As", "Y", "Y", "Y", "Y", "Y", "Y", "Ge", "Ge", "Ge", "Ge", "Ge", "Ge", "Ge", "Ge", "Ge", "Y", "Y", "Y", "Y", "Y", "Y", "Ge", "Ge", "Ge", "Ge", "Ge", "Ge", "Ge", "Ge", "Ge", "Ge", "Y", "Y", "Y", "Y", "Y", "Y", "Ge", "Ge", "Ge", "Ge", "Ge", "Ge", "Ge", "Ge", "Ge", "Ge", "Y", "Y", "Y", "Y", "Y", "Y"], "cartesian_positions_angstrom": [[2.004, 1.983, -16.221], [6.019, 1.975, -16.054], [6.021, 6.293, -14.946], [2.006, 6.235, -14.964], [2.007, 9.764, -14.972], [6.021, 9.778, -14.997], [2.003, 0.183, -14.249], [6.019, 0.164, -14.213], [2.002, 3.766, -14.255], [6.017, 3.828, -14.194], [-0.007, 1.991, -12.96], [4.014, 1.99, -12.961], [4.016, 10.172, -12.801], [-0.001, 10.172, -12.801], [4.002, 5.878, -12.787], [0.009, 5.876, -12.787], [2.007, 8.036, -11.673], [6.021, 8.037, -11.679], [2.009, 12.024, -11.388], [2.011, 4.052, -11.383], [6.024, 12.016, -11.359], [6.026, 4.059, -11.366], [2.01, 9.945, -9.952], [6.025, 9.94, -9.943], [2.01, 6.132, -9.947], [6.024, 6.143, -9.948], [2.011, 2.017, -9.903], [6.025, 2.013, -9.894], [4.015, 10.005, -8.541], [4.017, 6.063, -8.542], [0.002, 6.063, -8.542], [0.004, 10.005, -8.541], [4.016, 2.012, -8.515], [0.005, 2.013, -8.515], [4.017, 4.037, -7.102], [0.003, 12.031, -7.101], [4.016, 12.031, -7.101], [0.002, 4.037, -7.102], [0.003, 8.035, -7.068], [4.015, 8.035, -7.068], [6.024, -0.007, -5.686], [6.024, 4.022, -5.686], [6.024, 8.03, -5.666], [2.01, -0.007, -5.685], [2.01, 4.023, -5.686], [2.01, 8.029, -5.664], [6.022, 10.037, -4.256], [6.022, 2.007, -4.256], [6.022, 6.022, -4.256], [2.007, 10.037, -4.256], [2.007, 2.007, -4.256], [2.007, 6.022, -4.256], [0.0, 10.037, -2.844], [0.0, 2.007, -2.844], [0.0, 6.022, -2.844], [4.015, 10.037, -2.844], [4.015, 2.007, -2.844], [4.015, 6.022, -2.844], [0.0, 0.0, -1.422], [8.029, 4.015, -1.422], [8.029, 8.029, -1.422], [4.015, 12.044, -1.422], [4.015, 4.015, -1.422], [4.015, 8.029, -1.422], [6.022, 0.0, 0.0], [6.022, 4.015, 0.0], [6.022, 8.029, 0.0], [2.007, 0.0, 0.0], [2.007, 4.015, 0.0], [2.007, 8.029, 0.0], [6.022, 10.037, 1.411], [6.022, 2.007, 1.411], [6.022, 6.022, 1.411], [2.007, 10.037, 1.411], [2.007, 2.007, 1.411], [2.007, 6.022, 1.411], [0.0, 10.037, 2.822], [0.0, 2.007, 2.822], [0.0, 6.022, 2.822], [4.015, 10.037, 2.822], [4.015, 2.007, 2.822], [4.015, 6.022, 2.822], [0.0, 0.0, 4.245], [8.029, 4.015, 4.245], [8.029, 8.029, 4.245], [4.015, 12.044, 4.245], [4.015, 4.015, 4.245], [4.015, 8.029, 4.245], [6.022, -0.018, 5.69], [6.022, 4.031, 5.686], [6.023, 8.021, 5.678], [2.008, 0.004, 5.695], [2.008, 4.018, 5.683], [2.008, 8.014, 5.692], [6.02, 2.011, 7.05], [6.019, 6.037, 7.095], [2.005, 2.024, 7.081], [2.005, 6.007, 7.099], [2.006, 10.028, 7.072], [6.02, 10.009, 7.084], [4.027, 2.031, 8.492], [8.011, 2.033, 8.493], [8.024, 6.017, 8.542], [4.014, 6.019, 8.542], [8.033, 10.001, 8.512], [4.007, 9.999, 8.513], [4.035, 0.003, 9.843], [8.003, 0.005, 9.844], [0.062, 8.019, 9.962], [3.945, 8.019, 9.967], [4.106, 4.007, 9.943], [7.931, 4.008, 9.946], [2.005, 4.038, 11.398], [2.005, -0.014, 11.376], [6.021, 8.012, 11.483], [6.02, 0.018, 11.465], [2.002, 8.02, 11.673], [6.016, 3.996, 11.65], [3.996, 10.093, 12.732], [8.032, 10.092, 12.734], [7.983, 6.026, 12.778], [4.044, 6.027, 12.781], [4.01, 1.932, 12.808], [8.016, 1.934, 12.807], [1.999, 3.856, 14.026], [1.997, 12.222, 14.14], [6.012, 8.406, 14.237], [6.01, 11.547, 14.326], [2.001, 9.76, 14.924], [6.015, 2.015, 15.014], [6.015, 5.954, 15.011], [1.998, 6.281, 14.91], [1.997, 2.035, 15.98], [4.05, 4.041, 16.224], [7.976, 4.04, 16.226], [3.987, 7.944, 16.352], [8.04, 7.944, 16.35], [4.014, 0.03, 16.348], [8.01, 0.03, 16.348], [6.012, 9.993, 16.663], [1.998, 10.1, 17.424], [6.014, 2.267, 17.602], [2.0, 3.471, 18.334], [6.013, 5.757, 17.619], [1.998, 5.877, 17.437], [6.016, 8.079, 18.586], [2.002, 7.993, 18.774], [6.014, -0.036, 18.601], [1.998, 0.372, 18.541], [4.035, 10.076, 19.657], [7.993, 10.076, 19.658], [4.024, 1.95, 19.901], [8.001, 1.95, 19.901], [3.995, 6.099, 19.836], [8.033, 6.099, 19.836], [6.013, 4.047, 20.491], [2.0, 4.088, 20.865], [6.016, 8.333, 21.114], [1.999, 8.749, 21.324], [6.014, 11.781, 21.156], [1.999, 11.714, 21.093], [6.012, 2.117, 22.202], [1.998, 2.015, 22.213], [6.014, 5.994, 22.163], [2.0, 6.188, 22.162], [3.999, 4.083, 23.282], [8.028, 4.082, 23.283], [4.023, 7.97, 23.336], [8.003, 7.969, 23.336], [3.998, 0.173, 23.343], [8.026, 0.173, 23.343]]}, "structure_relaxed_in_r2scan": {"lattice_angstrom": [[8.029, 0.0, 0.0], [0.0, 12.044, 0.0], [4.009, -3.917, 39.843]], "species": ["Ge", "Ge", "Ge", "Ge", "Ge", "Ge", "Ge", "Ge", "Ge", "Ge", "Y", "Y", "Y", "Y", "Y", "Y", "As", "As", "As", "As", "As", "As", "Al", "Al", "Al", "Al", "Al", "Al", "As", "As", "As", "As", "As", "As", "Ga", "Ga", "Ga", "Ga", "Ga", "Ga", "As", "As", "As", "As", "As", "As", "Al", "Al", "Al", "Al", "Al", "Al", "As", "As", "As", "As", "As", "As", "Ga", "Ga", "Ga", "Ga", "Ga", "Ga", "As", "As", "As", "As", "As", "As", "Al", "Al", "Al", "Al", "Al", "Al", "As", "As", "As", "As", "As", "As", "Ga", "Ga", "Ga", "Ga", "Ga", "Ga", "As", "As", "As", "As", "As", "As", "Al", "Al", "Al", "Al", "Al", "Al", "As", "As", "As", "As", "As", "As", "Ga", "Ga", "Ga", "Ga", "Ga", "Ga", "As", "As", "As", "As", "As", "As", "Y", "Y", "Y", "Y", "Y", "Y", "Ge", "Ge", "Ge", "Ge", "Ge", "Ge", "Ge", "Ge", "Ge", "Y", "Y", "Y", "Y", "Y", "Y", "Ge", "Ge", "Ge", "Ge", "Ge", "Ge", "Ge", "Ge", "Ge", "Ge", "Y", "Y", "Y", "Y", "Y", "Y", "Ge", "Ge", "Ge", "Ge", "Ge", "Ge", "Ge", "Ge", "Ge", "Ge", "Y", "Y", "Y", "Y", "Y", "Y"], "cartesian_positions_angstrom": [[2.006, 2.012, -16.395], [6.021, 1.959, -16.164], [6.022, 6.209, -14.956], [2.007, 6.183, -14.959], [2.006, 9.82, -14.965], [6.021, 9.845, -15.064], [2.007, 0.253, -14.322], [6.021, 0.235, -14.284], [2.007, 3.69, -14.317], [6.021, 3.765, -14.267], [-0.004, 1.991, -13.016], [4.018, 1.992, -13.015], [4.016, 10.183, -12.804], [-0.002, 10.183, -12.804], [4.002, 5.89, -12.778], [0.012, 5.89, -12.778], [2.007, 8.04, -11.638], [6.022, 8.034, -11.637], [2.007, 11.978, -11.379], [2.008, 4.1, -11.374], [6.022, 11.948, -11.329], [6.023, 4.081, -11.37], [2.007, 9.936, -9.93], [6.022, 9.926, -9.907], [2.007, 6.132, -9.926], [6.022, 6.126, -9.93], [2.007, 2.017, -9.962], [6.022, 1.994, -9.949], [4.008, 9.983, -8.502], [4.015, 6.076, -8.509], [-0.0, 6.076, -8.508], [0.006, 9.983, -8.502], [4.012, 2.01, -8.545], [0.002, 2.01, -8.545], [4.015, 4.026, -7.125], [0.001, 12.035, -7.125], [4.013, 12.035, -7.125], [-0.0, 4.026, -7.125], [0.003, 8.03, -7.044], [4.012, 8.03, -7.044], [6.022, -0.001, -5.689], [6.022, 4.018, -5.688], [6.022, 8.03, -5.641], [2.007, -0.002, -5.686], [2.007, 4.018, -5.688], [2.007, 8.027, -5.638], [6.022, 10.037, -4.256], [6.022, 2.007, -4.256], [6.022, 6.022, -4.256], [2.007, 10.037, -4.256], [2.007, 2.007, -4.256], [2.007, 6.022, -4.256], [0.0, 10.037, -2.844], [0.0, 2.007, -2.844], [0.0, 6.022, -2.844], [4.015, 10.037, -2.844], [4.015, 2.007, -2.844], [4.015, 6.022, -2.844], [0.0, 0.0, -1.422], [8.029, 4.015, -1.422], [8.029, 8.029, -1.422], [4.015, 12.044, -1.422], [4.015, 4.015, -1.422], [4.015, 8.029, -1.422], [6.022, 0.0, 0.0], [6.022, 4.015, 0.0], [6.022, 8.029, 0.0], [2.007, 0.0, 0.0], [2.007, 4.015, 0.0], [2.007, 8.029, 0.0], [6.022, 10.037, 1.411], [6.022, 2.007, 1.411], [6.022, 6.022, 1.411], [2.007, 10.037, 1.411], [2.007, 2.007, 1.411], [2.007, 6.022, 1.411], [0.0, 10.037, 2.822], [0.0, 2.007, 2.822], [0.0, 6.022, 2.822], [4.015, 10.037, 2.822], [4.015, 2.007, 2.822], [4.015, 6.022, 2.822], [0.0, 0.0, 4.245], [8.029, 4.015, 4.245], [8.029, 8.029, 4.245], [4.015, 12.044, 4.245], [4.015, 4.015, 4.245], [4.015, 8.029, 4.245], [6.022, -0.013, 5.676], [6.022, 4.034, 5.669], [6.022, 8.028, 5.662], [2.007, 0.006, 5.681], [2.007, 4.018, 5.664], [2.007, 8.025, 5.68], [6.022, 2.016, 7.056], [6.021, 6.041, 7.096], [2.007, 2.025, 7.09], [2.007, 6.009, 7.095], [2.007, 10.036, 7.093], [6.022, 10.013, 7.092], [4.032, 2.031, 8.487], [8.011, 2.031, 8.486], [8.029, 6.025, 8.523], [4.013, 6.025, 8.523], [8.028, 10.013, 8.515], [4.015, 10.012, 8.514], [4.029, 0.01, 9.882], [8.013, 0.01, 9.882], [0.05, 8.017, 9.966], [3.961, 8.017, 9.966], [4.088, 4.015, 9.944], [7.953, 4.015, 9.944], [2.006, 3.999, 11.394], [2.006, -0.028, 11.383], [6.02, 8.01, 11.45], [6.021, 0.014, 11.461], [2.005, 8.008, 11.594], [6.02, 3.985, 11.578], [4.007, 10.069, 12.783], [8.027, 10.069, 12.783], [7.997, 5.993, 12.79], [4.038, 5.993, 12.79], [4.0, 1.934, 12.794], [8.035, 1.934, 12.794], [2.002, 3.848, 14.047], [2.002, 12.237, 14.104], [6.016, 8.302, 14.176], [6.016, 11.535, 14.341], [2.002, 9.818, 14.948], [6.016, 2.036, 14.967], [6.017, 5.884, 14.992], [2.002, 6.296, 14.88], [2.001, 2.016, 15.959], [4.036, 4.02, 16.242], [7.996, 4.02, 16.242], [3.994, 7.946, 16.322], [8.038, 7.946, 16.321], [4.015, 0.019, 16.33], [8.017, 0.019, 16.33], [6.016, 10.0, 16.642], [2.001, 10.081, 17.452], [6.016, 2.22, 17.561], [2.001, 3.538, 18.398], [6.016, 5.738, 17.624], [2.001, 5.912, 17.397], [6.016, 8.052, 18.542], [2.001, 7.981, 18.777], [6.016, -0.072, 18.566], [2.001, 0.405, 18.494], [4.041, 10.052, 19.709], [7.991, 10.052, 19.709], [4.022, 1.962, 19.883], [8.009, 1.962, 19.883], [3.98, 6.078, 19.838], [8.052, 6.078, 19.838], [6.016, 4.07, 20.428], [2.001, 4.088, 20.935], [6.016, 8.257, 21.086], [2.001, 8.818, 21.414], [6.016, 11.833, 21.158], [2.001, 11.799, 21.054], [6.016, 2.12, 22.23], [2.001, 2.02, 22.245], [6.016, 5.95, 22.204], [2.001, 6.231, 22.204], [3.999, 4.078, 23.337], [8.033, 4.078, 23.337], [4.046, 7.987, 23.375], [7.986, 7.987, 23.375], [3.997, 0.182, 23.408], [8.034, 0.182, 23.409]]}}, {"contact_face": "(11-20)", "contact_strains_percent": [0.8, -3.8], "area_angstrom2": 96.7, "formula": "Al24As54Ga24Ge39Y30", "electron_barrier_eV": 0.49, "hole_barrier_eV": 1.25, "interface_energy_J_per_m2": -0.13, "rough_electron_barriers_at_the_semiconductors_upper_and_lower_faces_from_the_field_in_its_middle_eV": [0.39, 0.59], "k_mesh": [4, 2, 1], "largest_force_eV_per_angstrom": 0.111, "relaxation_settled": true, "thickest_mixed_layer_angstrom": 0.0, "contact_atoms": 69, "contact_atoms_over_3.6_angstrom_from_the_semiconductors": 48, "structure_from_the_learned_potential": {"lattice_angstrom": [[0.0, 8.029, 0.0], [-12.044, 0.0, 0.0], [3.994, -0.034, 39.725]], "species": ["Ge", "Ge", "Ge", "Ge", "Ge", "Ge", "Ge", "Ge", "Ge", "Ge", "Y", "Y", "Y", "Y", "Y", "Y", "As", "As", "As", "As", "As", "As", "Al", "Al", "Al", "Al", "Al", "Al", "As", "As", "As", "As", "As", "As", "Ga", "Ga", "Ga", "Ga", "Ga", "Ga", "As", "As", "As", "As", "As", "As", "Al", "Al", "Al", "Al", "Al", "Al", "As", "As", "As", "As", "As", "As", "Ga", "Ga", "Ga", "Ga", "Ga", "Ga", "As", "As", "As", "As", "As", "As", "Al", "Al", "Al", "Al", "Al", "Al", "As", "As", "As", "As", "As", "As", "Ga", "Ga", "Ga", "Ga", "Ga", "Ga", "As", "As", "As", "As", "As", "As", "Al", "Al", "Al", "Al", "Al", "Al", "As", "As", "As", "As", "As", "As", "Ga", "Ga", "Ga", "Ga", "Ga", "Ga", "As", "As", "As", "As", "As", "As", "Y", "Y", "Y", "Y", "Y", "Y", "Ge", "Ge", "Ge", "Ge", "Ge", "Ge", "Ge", "Ge", "Ge", "Y", "Y", "Y", "Y", "Y", "Y", "Ge", "Ge", "Ge", "Ge", "Ge", "Ge", "Ge", "Ge", "Ge", "Ge", "Y", "Y", "Y", "Y", "Y", "Y", "Ge", "Ge", "Ge", "Ge", "Ge", "Ge", "Ge", "Ge", "Ge", "Ge", "Y", "Y", "Y", "Y", "Y", "Y"], "cartesian_positions_angstrom": [[0.01, 0.02, -16.132], [0.01, 4.035, -16.15], [-4.265, 4.036, -15.012], [-7.768, 4.033, -15.012], [-4.25, 0.021, -15.027], [-7.782, 0.018, -15.026], [-1.818, 0.021, -14.234], [-1.817, 4.036, -14.242], [-10.209, 0.02, -14.229], [-10.21, 4.034, -14.237], [0.001, 2.028, -12.929], [0.001, 6.04, -12.929], [-3.865, 6.042, -12.825], [-3.866, 2.024, -12.825], [-8.175, 6.04, -12.819], [-8.175, 2.022, -12.819], [-6.021, 0.013, -11.718], [-6.02, 4.028, -11.716], [-10.04, 0.01, -11.362], [-10.039, 4.024, -11.366], [-1.999, 0.009, -11.364], [-2.0, 4.024, -11.369], [-6.017, 6.036, -10.084], [-6.017, 2.021, -10.084], [-10.046, 6.032, -9.85], [-10.046, 2.019, -9.85], [-1.994, 2.018, -9.852], [-1.994, 6.031, -9.852], [-7.974, 2.012, -8.568], [-7.974, 6.027, -8.568], [-4.064, 6.026, -8.565], [-4.064, 2.011, -8.565], [-12.043, 6.026, -8.458], [-12.043, 2.012, -8.458], [-7.998, 8.034, -7.116], [-7.997, 4.02, -7.116], [-4.044, 8.034, -7.113], [-4.045, 4.019, -7.113], [-12.041, 4.019, -7.037], [-12.041, 8.034, -7.038], [-10.006, 0.0, -5.68], [-10.005, 4.015, -5.68], [-6.022, 0.0, -5.674], [-6.022, 4.015, -5.673], [-2.032, 0.0, -5.681], [-2.033, 4.015, -5.681], [-10.037, 6.022, -4.256], [-10.037, 2.007, -4.256], [-6.022, 6.022, -4.256], [-6.022, 2.007, -4.256], [-2.007, 6.022, -4.256], [-2.007, 2.007, -4.256], [-8.029, 6.022, -2.844], [-8.029, 2.007, -2.844], [-4.015, 6.022, -2.844], [-4.015, 2.007, -2.844], [-12.044, 6.022, -2.844], [-12.044, 2.007, -2.844], [-8.029, 0.0, -1.422], [-8.029, 4.015, -1.422], [-4.015, 0.0, -1.422], [-4.015, 4.015, -1.422], [0.0, 0.0, -1.422], [0.0, 4.015, -1.422], [-10.037, 0.0, 0.0], [-10.037, 4.015, 0.0], [-6.022, 0.0, 0.0], [-6.022, 4.015, 0.0], [-2.007, 0.0, 0.0], [-2.007, 4.015, 0.0], [-10.037, 6.022, 1.411], [-10.037, 2.007, 1.411], [-6.022, 6.022, 1.411], [-6.022, 2.007, 1.411], [-2.007, 6.022, 1.411], [-2.007, 2.007, 1.411], [-8.029, 6.022, 2.822], [-8.029, 2.007, 2.822], [-4.015, 6.022, 2.822], [-4.015, 2.007, 2.822], [-12.044, 6.022, 2.822], [-12.044, 2.007, 2.822], [-8.029, 0.0, 4.245], [-8.029, 4.015, 4.245], [-4.015, 0.0, 4.245], [-4.015, 4.015, 4.245], [0.0, 0.0, 4.245], [0.0, 4.015, 4.245], [-10.035, -0.004, 5.696], [-10.027, 4.011, 5.684], [-6.022, -0.005, 5.697], [-6.03, 4.01, 5.686], [-2.007, -0.004, 5.672], [-2.007, 4.011, 5.677], [-2.008, 1.999, 7.063], [-2.008, 6.023, 7.063], [-10.037, 2.012, 7.086], [-10.038, 6.01, 7.087], [-6.028, 2.011, 7.09], [-6.027, 6.009, 7.09], [-0.01, 2.028, 8.498], [-0.011, 5.989, 8.5], [-4.007, 5.989, 8.499], [-4.008, 2.022, 8.498], [-8.036, 6.018, 8.547], [-8.035, 1.99, 8.548], [-11.964, 8.024, 9.843], [-4.096, 8.02, 9.851], [-3.927, 4.006, 9.951], [-8.035, 4.004, 9.942], [-8.033, 8.018, 9.971], [-0.094, 4.008, 9.955], [-2.004, 0.0, 11.308], [-10.085, 8.018, 11.537], [-5.974, 4.006, 11.481], [-10.093, 4.004, 11.486], [-5.983, 8.02, 11.541], [-2.014, 4.008, 11.66], [-8.042, 2.004, 12.747], [-8.042, 5.992, 12.746], [-4.102, 1.997, 12.793], [-4.104, 6.008, 12.798], [-11.982, 6.009, 12.793], [-11.983, 1.994, 12.794], [-2.024, 8.013, 13.853], [-9.422, 8.016, 14.445], [-6.466, 3.997, 14.322], [-9.605, 3.999, 14.332], [-6.665, 8.013, 14.45], [-0.079, 4.0, 14.974], [-3.953, 3.999, 14.978], [-4.185, 8.014, 15.119], [-11.904, 8.012, 15.113], [-2.022, 1.985, 16.176], [-2.022, 6.014, 16.176], [-10.214, 2.014, 16.406], [-10.213, 5.985, 16.404], [-5.874, 2.014, 16.408], [-5.873, 5.98, 16.407], [-8.043, 4.0, 16.65], [-8.044, 8.014, 16.925], [-3.698, 3.998, 17.617], [-3.589, 8.013, 17.718], [-0.338, 4.0, 17.608], [-0.459, 8.015, 17.718], [-10.018, 3.999, 18.605], [-10.094, 8.013, 18.622], [-6.064, 3.997, 18.608], [-5.994, 8.011, 18.622], [-8.044, 1.985, 19.583], [-8.044, 6.013, 19.584], [-4.143, 2.006, 19.867], [-4.142, 5.991, 19.866], [-11.942, 2.009, 19.864], [-11.942, 5.99, 19.864], [-2.021, 4.0, 20.443], [-2.019, 8.016, 20.392], [-9.69, 3.999, 21.131], [-9.681, 8.013, 21.138], [-6.396, 4.001, 21.134], [-6.408, 8.015, 21.14], [-3.97, 3.997, 22.136], [-3.971, 8.012, 22.112], [-0.068, 3.998, 22.136], [-0.068, 8.012, 22.111], [-2.021, 1.987, 23.222], [-2.021, 6.012, 23.223], [-10.172, 1.993, 23.299], [-10.172, 6.009, 23.298], [-5.91, 1.992, 23.299], [-5.91, 6.008, 23.299]]}, "structure_relaxed_in_r2scan": {"lattice_angstrom": [[0.0, 8.029, 0.0], [-12.044, 0.0, 0.0], [3.998, -0.048, 39.803]], "species": ["Ge", "Ge", "Ge", "Ge", "Ge", "Ge", "Ge", "Ge", "Ge", "Ge", "Y", "Y", "Y", "Y", "Y", "Y", "As", "As", "As", "As", "As", "As", "Al", "Al", "Al", "Al", "Al", "Al", "As", "As", "As", "As", "As", "As", "Ga", "Ga", "Ga", "Ga", "Ga", "Ga", "As", "As", "As", "As", "As", "As", "Al", "Al", "Al", "Al", "Al", "Al", "As", "As", "As", "As", "As", "As", "Ga", "Ga", "Ga", "Ga", "Ga", "Ga", "As", "As", "As", "As", "As", "As", "Al", "Al", "Al", "Al", "Al", "Al", "As", "As", "As", "As", "As", "As", "Ga", "Ga", "Ga", "Ga", "Ga", "Ga", "As", "As", "As", "As", "As", "As", "Al", "Al", "Al", "Al", "Al", "Al", "As", "As", "As", "As", "As", "As", "Ga", "Ga", "Ga", "Ga", "Ga", "Ga", "As", "As", "As", "As", "As", "As", "Y", "Y", "Y", "Y", "Y", "Y", "Ge", "Ge", "Ge", "Ge", "Ge", "Ge", "Ge", "Ge", "Ge", "Y", "Y", "Y", "Y", "Y", "Y", "Ge", "Ge", "Ge", "Ge", "Ge", "Ge", "Ge", "Ge", "Ge", "Ge", "Y", "Y", "Y", "Y", "Y", "Y", "Ge", "Ge", "Ge", "Ge", "Ge", "Ge", "Ge", "Ge", "Ge", "Ge", "Y", "Y", "Y", "Y", "Y", "Y"], "cartesian_positions_angstrom": [[0.004, 0.037, -16.313], [0.004, 4.051, -16.292], [-4.248, 4.044, -15.002], [-7.787, 4.044, -15.002], [-4.157, 0.03, -15.064], [-7.881, 0.03, -15.063], [-1.71, 0.037, -14.278], [-1.747, 4.051, -14.291], [-10.327, 0.036, -14.278], [-10.289, 4.051, -14.291], [0.003, 2.06, -12.976], [0.003, 6.05, -12.975], [-3.838, 6.058, -12.827], [-3.838, 2.022, -12.826], [-8.203, 6.057, -12.825], [-8.202, 2.022, -12.825], [-6.021, 0.007, -11.653], [-6.021, 4.021, -11.651], [-10.03, 0.001, -11.347], [-10.029, 4.016, -11.353], [-2.013, 0.0, -11.348], [-2.013, 4.015, -11.354], [-6.021, 6.023, -10.057], [-6.021, 2.017, -10.057], [-10.014, 6.022, -9.857], [-10.014, 2.009, -9.857], [-2.029, 2.009, -9.858], [-2.03, 6.022, -9.858], [-7.969, 2.008, -8.528], [-7.969, 6.021, -8.528], [-4.074, 6.021, -8.528], [-4.074, 2.008, -8.528], [-12.044, 6.021, -8.49], [-12.044, 2.007, -8.49], [-7.996, 8.03, -7.106], [-7.995, 4.015, -7.105], [-4.047, 8.03, -7.106], [-4.049, 4.015, -7.105], [-12.044, 4.014, -7.078], [-12.044, 8.029, -7.079], [-10.02, -0.0, -5.68], [-10.019, 4.014, -5.68], [-6.022, -0.0, -5.653], [-6.022, 4.014, -5.652], [-2.024, -0.0, -5.68], [-2.025, 4.014, -5.68], [-10.037, 6.022, -4.256], [-10.037, 2.007, -4.256], [-6.022, 6.022, -4.256], [-6.022, 2.007, -4.256], [-2.007, 6.022, -4.256], [-2.007, 2.007, -4.256], [-8.029, 6.022, -2.844], [-8.029, 2.007, -2.844], [-4.015, 6.022, -2.844], [-4.015, 2.007, -2.844], [-12.044, 6.022, -2.844], [-12.044, 2.007, -2.844], [-8.029, 0.0, -1.422], [-8.029, 4.015, -1.422], [-4.015, 0.0, -1.422], [-4.015, 4.015, -1.422], [0.0, 0.0, -1.422], [0.0, 4.015, -1.422], [-10.037, 0.0, 0.0], [-10.037, 4.015, 0.0], [-6.022, 0.0, 0.0], [-6.022, 4.015, 0.0], [-2.007, 0.0, 0.0], [-2.007, 4.015, 0.0], [-10.037, 6.022, 1.411], [-10.037, 2.007, 1.411], [-6.022, 6.022, 1.411], [-6.022, 2.007, 1.411], [-2.007, 6.022, 1.411], [-2.007, 2.007, 1.411], [-8.029, 6.022, 2.822], [-8.029, 2.007, 2.822], [-4.015, 6.022, 2.822], [-4.015, 2.007, 2.822], [-12.044, 6.022, 2.822], [-12.044, 2.007, 2.822], [-8.029, 0.0, 4.245], [-8.029, 4.015, 4.245], [-4.015, 0.0, 4.245], [-4.015, 4.015, 4.245], [0.0, 0.0, 4.245], [0.0, 4.015, 4.245], [-10.031, -0.002, 5.691], [-10.021, 4.012, 5.67], [-6.028, -0.002, 5.691], [-6.036, 4.012, 5.672], [-2.008, -0.002, 5.652], [-2.008, 4.013, 5.646], [-2.007, 2.007, 7.049], [-2.007, 6.017, 7.049], [-10.027, 2.019, 7.1], [-10.028, 6.005, 7.101], [-6.028, 2.018, 7.103], [-6.028, 6.006, 7.103], [-0.015, 2.04, 8.464], [-0.015, 5.982, 8.464], [-3.997, 5.985, 8.47], [-3.997, 2.036, 8.469], [-8.029, 6.018, 8.571], [-8.029, 2.001, 8.571], [-11.996, 8.025, 9.809], [-4.052, 8.025, 9.824], [-3.92, 4.01, 9.949], [-8.031, 4.008, 10.004], [-8.028, 8.023, 10.015], [-0.098, 4.01, 9.949], [-1.993, -0.008, 11.249], [-10.122, 8.021, 11.489], [-5.94, 4.006, 11.484], [-10.124, 4.006, 11.484], [-5.937, 8.021, 11.494], [-2.011, 4.007, 11.625], [-8.036, 2.018, 12.79], [-8.036, 5.987, 12.79], [-4.047, 1.966, 12.791], [-4.048, 6.043, 12.792], [-12.024, 6.046, 12.786], [-12.025, 1.962, 12.786], [-2.023, 8.018, 13.88], [-9.467, 8.017, 14.389], [-6.432, 4.002, 14.313], [-9.641, 4.002, 14.315], [-6.612, 8.017, 14.392], [-0.125, 4.003, 14.938], [-3.906, 4.003, 14.942], [-4.169, 8.018, 15.106], [-11.911, 8.018, 15.096], [-2.017, 1.948, 16.178], [-2.017, 6.056, 16.178], [-10.209, 2.003, 16.379], [-10.209, 6.001, 16.379], [-5.87, 2.005, 16.381], [-5.87, 5.999, 16.381], [-8.04, 4.002, 16.59], [-8.039, 8.017, 16.776], [-3.74, 4.002, 17.582], [-3.677, 8.016, 17.728], [-0.292, 4.002, 17.578], [-0.362, 8.016, 17.728], [-9.99, 4.002, 18.578], [-10.038, 8.016, 18.61], [-6.087, 4.002, 18.58], [-6.043, 8.016, 18.612], [-8.041, 1.982, 19.667], [-8.041, 6.021, 19.668], [-4.148, 2.018, 19.885], [-4.147, 5.985, 19.886], [-11.932, 2.019, 19.883], [-11.932, 5.984, 19.884], [-2.018, 4.001, 20.59], [-2.016, 8.016, 20.152], [-9.744, 4.001, 21.147], [-9.758, 8.016, 21.182], [-6.338, 4.001, 21.147], [-6.323, 8.016, 21.182], [-3.992, 4.002, 22.208], [-3.921, 8.016, 22.128], [-0.046, 4.001, 22.208], [-0.116, 8.016, 22.126], [-2.019, 1.982, 23.293], [-2.019, 6.017, 23.295], [-10.174, 1.989, 23.383], [-10.173, 6.017, 23.382], [-5.909, 1.989, 23.382], [-5.91, 6.016, 23.382]]}}, {"contact_face": "(11-21)", "contact_strains_percent": [4.9, -5.0], "area_angstrom2": 64.5, "formula": "Al16As36Ga16Ge26Y22", "electron_barrier_eV": 0.73, "hole_barrier_eV": 1.01, "interface_energy_J_per_m2": -0.15, "rough_electron_barriers_at_the_semiconductors_upper_and_lower_faces_from_the_field_in_its_middle_eV": [0.45, 1.0], "k_mesh": [4, 4, 1], "largest_force_eV_per_angstrom": 0.102, "relaxation_settled": true, "thickest_mixed_layer_angstrom": 1.2, "contact_atoms": 48, "contact_atoms_over_3.6_angstrom_from_the_semiconductors": 34, "structure_from_the_learned_potential": {"lattice_angstrom": [[8.029, 0.0, 0.0], [0.0, 8.029, 0.0], [-1.741, 1.441, 41.35]], "species": ["Ge", "Y", "Y", "Y", "Ge", "Ge", "Ge", "Ge", "Y", "Ge", "Y", "Y", "As", "Y", "As", "As", "Y", "As", "Al", "Al", "Al", "Al", "As", "As", "As", "As", "Ga", "Ga", "Ga", "Ga", "As", "As", "As", "As", "Al", "Al", "Al", "Al", "As", "As", "As", "As", "Ga", "Ga", "Ga", "Ga", "As", "As", "As", "As", "Al", "Al", "Al", "Al", "As", "As", "As", "As", "Ga", "Ga", "Ga", "Ga", "As", "As", "As", "As", "Al", "Al", "Al", "Al", "As", "As", "As", "As", "Ga", "Ga", "Ga", "Ga", "As", "As", "Y", "Y", "As", "As", "Ge", "Y", "Ge", "Y", "Y", "Ge", "Ge", "Ge", "Ge", "Ge", "Y", "Y", "Y", "Ge", "Ge", "Ge", "Ge", "Ge", "Y", "Y", "Y", "Ge", "Ge", "Ge", "Ge", "Ge", "Y", "Y", "Y", "Ge", "Ge", "Ge"], "cartesian_positions_angstrom": [[3.701, 3.605, -16.902], [0.569, 3.085, -16.71], [5.86, 5.748, -16.634], [3.266, 0.557, -16.48], [2.331, 5.67, -16.214], [0.389, 7.827, -16.234], [5.831, 2.887, -15.72], [4.085, 6.401, -14.387], [6.262, 0.39, -14.288], [1.156, 1.451, -14.384], [3.442, 3.457, -13.847], [1.297, 6.639, -13.526], [6.652, 6.057, -12.6], [7.543, 3.388, -12.844], [5.282, 1.912, -12.125], [1.949, 4.156, -11.451], [4.382, 7.232, -11.347], [1.628, 7.991, -11.078], [7.33, 7.131, -10.427], [2.027, 2.128, -9.971], [6.061, 1.437, -9.849], [2.009, 5.924, -9.642], [4.233, 6.024, -8.647], [0.021, 2.062, -8.522], [4.032, 1.941, -8.536], [8.007, 5.998, -8.38], [4.044, 4.031, -7.186], [4.003, 7.953, -7.113], [0.037, 0.033, -7.06], [7.964, 3.978, -7.02], [6.021, 0.005, -5.677], [5.969, 4.011, -5.647], [2.033, -0.003, -5.649], [2.026, 4.016, -5.709], [6.022, 6.022, -4.256], [6.022, 2.007, -4.256], [2.007, 6.022, -4.256], [2.007, 2.007, -4.256], [0.0, 6.022, -2.844], [0.0, 2.007, -2.844], [4.015, 6.022, -2.844], [4.015, 2.007, -2.844], [0.0, 0.0, -1.422], [0.0, 4.015, -1.422], [4.015, 0.0, -1.422], [4.015, 4.015, -1.422], [6.022, 0.0, 0.0], [6.022, 4.015, 0.0], [2.007, 0.0, 0.0], [2.007, 4.015, 0.0], [6.022, 6.022, 1.411], [6.022, 2.007, 1.411], [2.007, 6.022, 1.411], [2.007, 2.007, 1.411], [0.0, 6.022, 2.822], [0.0, 2.007, 2.822], [4.015, 6.022, 2.822], [4.015, 2.007, 2.822], [0.0, 0.0, 4.245], [0.0, 4.015, 4.245], [4.015, 0.0, 4.245], [4.015, 4.015, 4.245], [6.022, 0.025, 5.692], [5.992, 4.0, 5.727], [2.017, -0.014, 5.67], [2.024, 4.01, 5.657], [1.962, 2.009, 7.035], [2.097, 6.001, 7.055], [5.946, 6.052, 7.071], [5.991, 1.988, 7.166], [0.02, 6.03, 8.329], [3.901, 1.826, 8.518], [8.046, 2.053, 8.555], [4.032, 6.063, 8.674], [0.437, 7.895, 9.739], [3.924, 3.819, 9.826], [0.185, 4.237, 9.898], [2.93, 0.08, 10.014], [6.161, 3.608, 11.152], [2.138, 4.355, 11.497], [4.68, 6.108, 11.711], [0.624, 1.864, 11.832], [7.146, 7.544, 11.867], [3.369, 0.706, 12.471], [5.864, 3.569, 13.584], [0.122, 5.7, 13.797], [2.82, 6.919, 14.124], [2.975, 3.423, 14.228], [5.742, 0.652, 14.207], [0.055, 2.695, 14.548], [5.094, 5.754, 14.627], [3.354, 1.097, 15.969], [0.829, 4.402, 16.437], [6.894, 6.585, 16.482], [5.935, 3.671, 16.742], [0.555, 1.127, 16.939], [3.383, 6.316, 16.976], [5.536, 0.612, 17.218], [2.947, 3.318, 17.285], [0.971, 6.752, 18.588], [6.486, 2.106, 19.204], [4.456, 4.222, 19.271], [3.537, 1.273, 19.373], [1.006, 3.938, 19.504], [6.2, 6.803, 19.523], [3.14, 6.293, 19.947], [0.56, 0.905, 19.945], [6.622, 4.423, 21.179], [4.129, 7.734, 21.845], [2.118, 1.77, 21.955], [1.152, 6.891, 22.122], [6.64, 1.59, 22.144], [3.853, 4.384, 22.186], [0.766, 3.87, 22.511], [6.247, 6.586, 22.643], [4.442, 2.214, 24.069]]}, "structure_relaxed_in_r2scan": {"lattice_angstrom": [[8.029, 0.0, 0.0], [0.0, 8.029, 0.0], [-1.717, 1.397, 41.391]], "species": ["Ge", "Y", "Y", "Y", "Ge", "Ge", "Ge", "Ge", "Y", "Ge", "Y", "Y", "As", "Y", "As", "As", "Y", "As", "Al", "Al", "Al", "Al", "As", "As", "As", "As", "Ga", "Ga", "Ga", "Ga", "As", "As", "As", "As", "Al", "Al", "Al", "Al", "As", "As", "As", "As", "Ga", "Ga", "Ga", "Ga", "As", "As", "As", "As", "Al", "Al", "Al", "Al", "As", "As", "As", "As", "Ga", "Ga", "Ga", "Ga", "As", "As", "As", "As", "Al", "Al", "Al", "Al", "As", "As", "As", "As", "Ga", "Ga", "Ga", "Ga", "As", "As", "Y", "Y", "As", "As", "Ge", "Y", "Ge", "Y", "Y", "Ge", "Ge", "Ge", "Ge", "Ge", "Y", "Y", "Y", "Ge", "Ge", "Ge", "Ge", "Ge", "Y", "Y", "Y", "Ge", "Ge", "Ge", "Ge", "Ge", "Y", "Y", "Y", "Ge", "Ge", "Ge"], "cartesian_positions_angstrom": [[3.658, 3.625, -16.909], [0.564, 3.115, -16.705], [5.831, 5.766, -16.661], [3.246, 0.559, -16.489], [2.301, 5.694, -16.23], [0.374, 7.881, -16.238], [5.77, 2.836, -15.786], [4.066, 6.38, -14.416], [6.228, 0.394, -14.308], [1.122, 1.485, -14.367], [3.455, 3.469, -13.886], [1.286, 6.699, -13.578], [6.672, 6.04, -12.591], [7.593, 3.382, -12.75], [5.276, 1.922, -12.112], [1.998, 4.143, -11.407], [4.38, 7.195, -11.396], [1.647, 7.966, -11.064], [7.339, 7.147, -10.461], [2.049, 2.108, -9.964], [6.062, 1.427, -9.854], [2.03, 5.909, -9.614], [4.266, 6.013, -8.638], [0.028, 2.062, -8.526], [4.043, 1.941, -8.515], [7.992, 5.993, -8.398], [4.045, 4.027, -7.186], [4.005, 7.942, -7.119], [0.043, 0.024, -7.073], [7.968, 3.979, -7.029], [6.026, 0.004, -5.677], [5.972, 4.011, -5.643], [2.032, -0.003, -5.646], [2.026, 4.018, -5.702], [6.022, 6.022, -4.256], [6.022, 2.007, -4.256], [2.007, 6.022, -4.256], [2.007, 2.007, -4.256], [0.0, 6.022, -2.844], [0.0, 2.007, -2.844], [4.015, 6.022, -2.844], [4.015, 2.007, -2.844], [0.0, 0.0, -1.422], [0.0, 4.015, -1.422], [4.015, 0.0, -1.422], [4.015, 4.015, -1.422], [6.022, 0.0, 0.0], [6.022, 4.015, 0.0], [2.007, 0.0, 0.0], [2.007, 4.015, 0.0], [6.022, 6.022, 1.411], [6.022, 2.007, 1.411], [2.007, 6.022, 1.411], [2.007, 2.007, 1.411], [0.0, 6.022, 2.822], [0.0, 2.007, 2.822], [4.015, 6.022, 2.822], [4.015, 2.007, 2.822], [0.0, 0.0, 4.245], [0.0, 4.015, 4.245], [4.015, 0.0, 4.245], [4.015, 4.015, 4.245], [6.02, 0.021, 5.674], [5.995, 4.002, 5.709], [2.018, -0.011, 5.654], [2.022, 4.011, 5.646], [1.974, 2.008, 7.044], [2.097, 6.005, 7.059], [5.948, 6.05, 7.085], [6.005, 1.988, 7.156], [0.023, 6.04, 8.318], [3.93, 1.837, 8.503], [8.047, 2.046, 8.529], [4.02, 6.078, 8.648], [0.452, 7.902, 9.756], [3.922, 3.839, 9.806], [0.183, 4.216, 9.858], [2.936, 0.116, 10.039], [6.155, 3.611, 11.099], [2.128, 4.316, 11.454], [4.698, 6.114, 11.724], [0.56, 1.875, 11.911], [7.138, 7.53, 11.859], [3.36, 0.7, 12.495], [5.822, 3.527, 13.54], [0.079, 5.719, 13.871], [2.831, 6.81, 14.087], [2.938, 3.432, 14.24], [5.739, 0.642, 14.261], [-0.034, 2.721, 14.563], [5.088, 5.72, 14.628], [3.364, 1.112, 15.96], [0.865, 4.41, 16.467], [6.819, 6.661, 16.492], [5.936, 3.699, 16.78], [0.571, 1.169, 16.969], [3.41, 6.337, 16.992], [5.525, 0.657, 17.276], [2.962, 3.312, 17.283], [0.898, 6.691, 18.422], [6.537, 2.1, 19.213], [4.418, 4.273, 19.3], [3.541, 1.283, 19.4], [1.049, 3.951, 19.546], [6.216, 6.834, 19.573], [3.084, 6.308, 19.959], [0.569, 0.828, 19.954], [6.65, 4.479, 21.233], [4.18, 7.678, 21.851], [2.052, 1.788, 21.955], [1.153, 6.88, 22.152], [6.682, 1.604, 22.162], [3.87, 4.406, 22.225], [0.778, 3.87, 22.559], [6.289, 6.609, 22.74], [4.446, 2.154, 24.052]]}}], "notes_on_the_results": {"notes": ["in cells 1, 2 and 3 the two interfaces together are rich in the semiconductor's anions, as the search could choose among a face's endings and add atoms; a real contact with fewer to draw on could have another barrier", "a negative interface energy may mean that the two crystals gain by reacting, or may come from where a free chemical potential was put in its range. The barrier is that of the arrangements found, and another search could give a different one", "the search could add or remove atoms at the chemical potentials given, as if from a reservoir, and the interface energy includes what that gained; had the two crystals been their only source, with pure elements left over or the alloy's proportions shifted, the same cells would give 0.72 J/m², or less if those elements reacted in turn", "along (001) this ordered alloy is a stack of pure planes, and the search tried only three of each face's four endings, so which parent compound's layer meets the contact, and a surplus of up to a plane, may come from that limit or from only a slight preference"]}, "run_times": ["structure search with the learned potential PET-MAD, 3 runs (116 to 171 atoms): 436 to 617 s each on 16 vCPUs (Intel Xeon).", "r²SCAN relaxation in our DFT code, 3 runs (116 to 171 atoms): 205 to 378 s each on 16 vCPUs (AMD EPYC, Intel Xeon).", "r²SCAN single point in our DFT code (171 atoms): 585 s on 60 vCPUs (AMD EPYC).", "r²SCAN single point in our DFT code (171 atoms): 318 s on 60 vCPUs (AMD EPYC).", "r²SCAN single point in our DFT code (116 atoms): 131 s on 16 vCPUs (AMD EPYC)."]}